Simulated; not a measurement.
{"formula": "CrFeAlB2", "space_group": "Amm2", "property": "magnetocrystalline anisotropy and orbital moments", "method": {"name": "r²SCAN with spin–orbit coupling, in the projected form, by second variation, summed by tetrahedra", "program": "dft", "known_error": "On 20 ferromagnetic metals in our tests, given their measured structures and orders, it had the measured easy direction for 16 and the anisotropy constant within a factor of two for 10, but another order can reverse its sign. r²SCAN has no unique form for spins that can tilt. On 60 random magnets with small cells, in the DFT code but with smearing, older PAW data and coarser k-meshes, the spin–orbit part in its multicollinear form, which we trust less, differed from the projected form's by a median of 21%, and had the other sign for 6. In the projected form, second variation came within 10% of self-consistent runs for 56 of the 58 of those that had both."}, "notes": ["The anisotropy field is 2K/M, the magnetic hardness is √(K/μ₀M²), and the bound on the energy product is for a coercivity as large as that field.", "The anisotropy is for 0 K, and includes the dipolar energy. We haven't tested the orbital moments against measurements.", "The remaining notes are on the crystal's structure and ground state.", "r²SCAN can give a metal moments that are too large, or that the real one lacks, and can choose the wrong order."], "values": {"anisotropy_constant_MJ_per_m3": 0.05, "anisotropy_energy_meV_per_magnetic_atom": 0.014, "easy_axis": "c", "hard_axis": "a", "direction_is_clear_of_the_k_point_error": true, "anisotropy_field_T": 0.5, "magnetic_hardness_parameter": 0.99, "bound_on_the_energy_product_kJ_per_m3": 13, "spin_magnetisation_T": 0.25, "orbital_moments_μB": {"spins along c": {"Cr": 0.004, "Fe": 0.015}, "spins along b": {"Cr": 0.004, "Fe": 0.024}}}, "structure": {"cell": {"a": 2.926, "b": 2.884, "c": 10.928}, "sites": [["Cr", "2a", 0, 0, 0], ["Fe", "2a", 0, 0, 0.2969], ["Al", "2b", 0.5, 0, 0.6506], ["B", "2b", 0.5, 0, 0.4446], ["B", "2b", 0.5, 0, 0.8553]], "relaxed_in": "r²SCAN", "starting_structure": "a calculated one from the Open Quantum Materials Database"}, "ground_state": {"method": "r²SCAN", "program": "dft", "energy_above_hull_meV_per_atom": null, "magnetic_order": "ferrimagnetic"}, "notes_on_the_results": {"notes": ["Spin–orbit coupling is added to the collinear state by second variation. In r²SCAN the spin moments within atomic spheres are Cr −0.43, Fe 1.52 μB. The magnetic atoms are taken to be those of Fe.", "The easiest direction is c. Spins along b cost 0.0143 meV per magnetic atom more, and along a, the hardest, 0.3621. The barrier between the first two is K = 0.050 MJ/m³, to within about 0.019 from the k-points and how they are summed.", "In meV per magnetic atom, the energy along b less that along c is made of +0.043 from spin–orbit coupling in second variation with smearing, −0.001 from removing the smearing and −0.027 from the dipolar fields between the atoms (without a sample's shape). Half the change in each element's spin–orbit energy is Cr −0.020, Fe +0.063, Al −0.001, B +0.000. That splits what two elements cause together equally between them, and would add up to the first part if second order were exact.", "Orbital moments are means over a site's atoms, projected on orthogonalised (Löwdin) atomic orbitals, in second variation, and positive where parallel to the atom's spin.", "The dipolar part is summed over the spin density of the run without spin–orbit coupling. It leaves out each atom's field on itself, taking an atom to be all the points that lie nearest to it. With touching spheres as the atoms, it would be −0.026 meV per magnetic atom, in place of −0.027.", "In its projected form, r²SCAN sees the spin density only along the direction that is being tested, so a tilt of the spins away from that direction has no exchange field.", "The finest k-mesh has 21,600 points. The directions' energies are summed on it by tetrahedra, which have no smearing but converge more slowly with the k-mesh. The density, the spin and orbital moments and the elements' shares have a Gaussian smearing of 0.1 eV. The PAW data and the cutoff, of 561 eV, are the defaults of the DFT code."]}, "run_times": {"this_property": ["r²SCAN single point (5 atoms, 800 k-points, spin-polarised): 31 s on 4 vCPUs (Intel Xeon).", "NumPy and SciPy, dipolar sum over the spin density: 3 s on 4 vCPUs (Intel Xeon).", "r²SCAN single point with force-theorem magnetic anisotropy, continued from the converged state, 2 runs (5 atoms, 800 k-points, spin-polarised): 2.5 min (6,400-point k-mesh for the non-self-consistent bands) and 6.7 min (21,600-point k-mesh for the non-self-consistent bands) on 4 vCPUs (Intel Xeon).", "Together these used 39 vCPU-minutes."]}}